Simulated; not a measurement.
{"formula": "Cs4AuSb", "space_group": "C2/c", "property": "electric field gradients and quadrupole couplings", "method": {"name": "r²SCAN", "program": "dft", "known_error": "These runs use's own PAW data, which differ from the ground state's."}, "notes": ["The gradients are for atoms at rest. Vzz is the tensor's principal value of largest size. A coupling is the size of eQVzz/h, for the isotope's tabulated quadrupole moment Q (Stone, IAEA, INDC(NDS)-0833, 2021). A site's number counts its element's sites in the structure's order.", "Spin–orbit coupling is left out, which can move the gradients at and beside Au and Sb. In our tests it moved some heavy elements' by next to nothing, and Bi's in Bi₂Se₃ by over half.", "The remaining notes are on the crystal's structure and ground state.", "In an intermetallic compound, boride, carbide or silicide of a transition metal, the gap in r²SCAN can be too wide as well as too narrow."], "caution": "The crystal's structure or ground state is in some doubt; see the notes after the results.", "structure": {"cell": {"a": 10.834, "b": 16.862, "c": 7.016, "beta": 110.03}, "sites": [["Cs", "8f", 0.1244, 0.1734, 0.078], ["Cs", "8f", 0.19, 0.4345, 0.3402], ["Au", "4e", 0, -0.0037, 0.25], ["Sb", "4e", 0, 0.6393, 0.25]], "relaxed_in": "r²SCAN", "starting_structure": "a calculated one from the Alexandria database"}, "values": {"sites": {"Cs1": {"Vzz_1e21_V_per_m2": 10.6, "asymmetry": 0.77, "isotope": "133Cs", "quadrupole_coupling_size_MHz": 0.875, "highest_NQR_line_MHz": 0.176}, "Cs2": {"Vzz_1e21_V_per_m2": 2.53, "asymmetry": 0.44, "isotope": "133Cs", "quadrupole_coupling_size_MHz": 0.21, "highest_NQR_line_MHz": 0.044}, "Au": {"Vzz_1e21_V_per_m2": -15.5, "asymmetry": 0.06, "Vzz_axis": "along c (towards a neighbouring Au)", "isotope": "197Au", "quadrupole_coupling_size_MHz": 205, "highest_NQR_line_MHz": 103}, "Sb": {"Vzz_1e21_V_per_m2": 6.53, "asymmetry": 0.53, "isotope": "121Sb", "quadrupole_coupling_size_MHz": 85.7, "highest_NQR_line_MHz": 24.5}}}, "ground_state": {"method": "r²SCAN", "program": "dft", "energy_above_hull_meV_per_atom": 33, "magnetic_order": "none"}, "notes_on_the_results": {"notes": ["By Löwdin's projections in the DFT code, Au's d orbitals hold 9.81 electrons, and dxy + dx²−y² − (dxz + dyz)/2 − dz² is −0.02, with z along the axis of Vzz. These counts move charge from anions to cations, so they compare only between sites with like neighbours, and to about 0.03 electron. A positive imbalance makes Vzz more positive, but uneven p orbitals, which aren't counted, often outweigh it.", "The gradient at Au is less sure than the known error says. Those of linear gold(I) were 11 to 38% too small, and those of square-planar gold(III) up to 1.9 mm/s off, most of all where the measured one is near zero.", "The remaining notes are on the crystal's structure and ground state.", "The crystal's relaxation moved far from the starting structure."]}, "run_times": {"this_property": ["r²SCAN single point with electric field gradients (12 atoms, 80 k-points): 36 s on 4 vCPUs (Intel Xeon).", "r²SCAN single point (12 atoms, 80 k-points): 17 s on 16 vCPUs (Intel Xeon).", "Together these used 6.9 vCPU-minutes."]}}